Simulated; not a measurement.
{"formula": "La2Ag2O2SeS", "space_group": "P4mm", "property": "Seebeck coefficient against doping and temperature", "of": {"carriers": "holes"}, "method": {"name": "Boltzmann equation at a constant relaxation time, on r²SCAN's bands with spin–orbit coupling", "program": "The DFT code and BoltzTraP2 26.3.1", "known_error": "In our only tests with gaps over 1 eV in r²SCAN, on three oxides and TiCoSb, whose gaps reach 2.2 eV, it fell short of all 14 measured coefficients, typically by a third. Our checks add no k-points between the lines that a note describes, so a value can occasionally be off by several times what they show, above all where many bands cross near an edge, as in a supercell."}, "notes": ["Each mass is that of one parabolic band with as many holes and the same conductivity or Seebeck coefficient.", "The values without an axis are for grains of all orientations side by side.", "While one sign of carrier conducts, the coefficient depends on how the relaxation time changes with energy, and not on its length. The second set of values has scattering in proportion to the density of states, which in doped crystals missed measurements by more, nearly always falling short, and sometimes had the wrong sign.", "Doping only moves the Fermi level in the static crystal's bands, which is crude at 10²¹ per cm³. Phonon drag and polarons are left out, and whether the crystal can be so doped or so heated isn't calculated.", "The remaining notes are on the crystal's structure and ground state.", "r²SCAN puts Cu's and Ag's filled d levels too high, so such a compound's gap is typically 0.6 to 1.1 eV too narrow, and can close."], "values": {"net_doping_per_cm3": [1e+18, 1e+19, 1e+20, 1e+21], "seebeck_coefficient_microvolt_per_K": {"300 K": [480, 289, 142, 50], "600 K": [618, 422, 239, 95], "900 K": [689, 492, 299, 132]}, "seebeck_coefficient_with_scattering_by_density_of_states_microvolt_per_K": {"300 K": [392, 201, 58, 13], "600 K": [511, 315, 138, 35], "900 K": [586, 389, 201, 61]}, "seebeck_coefficient_by_axis_microvolt_per_K": {"a": {"300 K": [480, 290, 145, 54], "600 K": [624, 427, 245, 99], "900 K": [695, 497, 304, 134]}, "c": {"300 K": [479, 287, 128, 17], "600 K": [588, 391, 204, 59], "900 K": [653, 455, 263, 108]}}, "conductivity_over_relaxation_time_1e18_per_ohm_m_s": {"300 K": [0.033, 0.33, 2.8, 20], "600 K": [0.026, 0.26, 2.4, 19], "900 K": [0.021, 0.21, 2.1, 17]}, "conductivity_over_relaxation_time_by_axis_1e18_per_ohm_m_s": {"a": {"300 K": [0.042, 0.4, 3.5, 28], "600 K": [0.033, 0.33, 3.1, 25], "900 K": [0.028, 0.28, 2.7, 23]}, "c": {"300 K": [0.017, 0.17, 1.5, 6.0], "600 K": [0.012, 0.12, 1.1, 5.4], "900 K": [0.0083, 0.083, 0.77, 4.8]}}, "undoped_seebeck_coefficient_microvolt_per_K": {"900 K": -426}, "undoped_seebeck_coefficient_with_scattering_by_density_of_states_microvolt_per_K": {"900 K": -857}, "undoped_seebeck_coefficient_by_axis_microvolt_per_K": {"a": {"900 K": -343}, "c": {"900 K": -698}}, "undoped_conductivity_over_relaxation_time_1e18_per_ohm_m_s": {"900 K": 0.00017}, "undoped_conductivity_over_relaxation_time_by_axis_1e18_per_ohm_m_s": {"a": {"900 K": 0.0002}, "c": {"900 K": 0.00012}}, "undoped_carriers_of_each_sign_per_cm3": {"900 K": 2200000000000000.0}, "fermi_level_below_the_valence_band_top_eV": {"300 K": [-0.07, -0.01, 0.07, 0.23], "600 K": [-0.23, -0.11, 0.03, 0.22], "900 K": [-0.41, -0.23, -0.04, 0.19]}, "conductivity_mass_in_electron_masses": {"300 K": [0.84, 0.86, 1.0, 1.4], "600 K": [1.1, 1.1, 1.2, 1.5], "900 K": [1.3, 1.3, 1.4, 1.7]}, "seebeck_mass_in_electron_masses": {"300 K": [0.9, 0.93, 1.2, 1.7], "600 K": [1.3, 1.3, 1.4, 1.7], "900 K": [1.5, 1.5, 1.6, 1.7]}, "highest_power_factor_over_relaxation_time_1e10_W_per_m_K2_s": {"300 K": 7.2, "600 K": 19, "900 K": 30}, "doping_at_that_power_factor_per_cm3": {"300 K": 4e+20, "600 K": 5e+20, "900 K": 7e+20}, "seebeck_coefficient_at_that_power_factor_microvolt_per_K": {"300 K": 90, "600 K": 136, "900 K": 157}, "with_a_coefficient_of_at_least_100_microvolt_per_K": {"highest_power_factor_over_relaxation_time_1e10_W_per_m_K2_s": {"300 K": 7.1}, "doping_at_that_power_factor_per_cm3": {"300 K": 3e+20}, "seebeck_coefficient_at_that_power_factor_microvolt_per_K": {"300 K": 101}}, "gap_of_these_bands_eV": 1.64}, "structure": {"cell": {"a": 4.099, "c": 9.262}, "sites": [["Ag", "2c", 0.5, 0, 0], ["La", "1a", 0, 0, 0.3545], ["La", "1b", 0.5, 0.5, 0.6179], ["O", "2c", 0.5, 0, 0.4868], ["Se", "1a", 0, 0, 0.7983], ["S", "1b", 0.5, 0.5, 0.1865]], "relaxed_in": "r²SCAN", "starting_structure": "a calculated one from the Open Quantum Materials Database"}, "ground_state": {"method": "r²SCAN", "program": "dft", "energy_above_hull_meV_per_atom": 1, "magnetic_order": "none"}, "notes_on_the_results": {"notes": ["The bands have a gap of 1.64 eV, against a gap of 1.70 eV without spin–orbit coupling. r²SCAN puts empty f bands too low and filled ones too high, so these results would be unreliable if the narrow f bands of La lay near a band edge, which this calculation doesn't tell.", "Within 0.3 eV of their top, the valence bands have maxima at Γ (one valley) and at Γ (one valley, 0.12 eV lower).", "The sums count the calculated bands' states within 1.2 eV of the band edges, with BoltzTraP2's limit on the Fermi function's argument (fd._FD_XMAX) set to 60. For the second set, our script finds the mean squared velocity at each energy in bins of 0.005 meV, on up to eight randomly shifted k-meshes.", "BoltzTraP2 interpolated the bands from 442 k-points that symmetry leaves distinct, and misses further points near the edges by about 1 meV. The crystal's lattice planes lie up to 9.3 Å apart, so each k-point near a band edge was put on a line of 16 across the zone, at right angles to those planes. As a check, the sums were repeated with lines of half as many, and with a Fourier series that is smoother from one line to the next, each time with other random shifts. That changes the given tables of Seebeck coefficients and conductivities by 1% or less, with a coefficient's size taken as at least 86 μV/K and at most 500.", "The undoped values hang on the gap, and the coefficient above all on the assumption that electrons and holes have the same relaxation time. At 900 K they hold only for a perfect crystal, since a real one's defects can outnumber so few carriers. At 300 and 600 K so few carriers cross the gap that they aren't given.", "The highest power factor is sought among the dopings of 10¹⁷ to 10²¹ per cm³ that give the coefficient the carriers' own sign, and leave the Fermi level within 0.5 eV of the gap. At 300 K its coefficient is under 100 μV/K in size, so the carriers' own conduction of heat would leave a poor thermoelectric."]}, "run_times": {"this_property": ["r²SCAN+SOC single point with band energies, 3 runs (8 atoms, 64 k-points): from 14 s (bands at 38 k-points) to 19 s (bands at 48 k-points) on 16 vCPUs (AMD EPYC), summing to 48 s.", "r²SCAN+SOC single point with band energies, 2 runs (8 atoms, 64 k-points, bands at 173 k-points): 2.8 to 3.6 min each on 4 vCPUs (Intel Xeon).", "BoltzTraP2, band interpolation and Boltzmann transport, 3 runs (8 atoms, 12 bands): from 20 s (240 irreducible k-points) to 21 s (442 irreducible k-points) on 4 vCPUs (AMD EPYC), summing to 61 s.", "BoltzTraP2, band interpolation and search for valleys (8 atoms, 12 bands, 102 irreducible k-points): 3 s on 4 vCPUs (AMD EPYC).", "Together these used 43 vCPU-minutes."]}}